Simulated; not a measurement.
{"formula": "Bi2O2(SeO3)", "space_group": "Aem2", "property": "the electronic and static permittivities, Born charges and optical vibrations at Γ", "method": {"name": "the dielectric response, starting from the crystal as relaxed in RPBE", "program": "our DFT code", "run_in": "RPBE", "as_run": ["Our DFT code calculated the response to a field and the vibrations at Γ by perturbation theory in RPBE, for the relaxed crystal."], "by_quantity": ["birefringence: RPBE, of the electrons alone, at long wavelengths; in size", "refractive index: RPBE, of the electrons alone, at long wavelengths"], "in_general": "Perturbation theory gives the electronic permittivity and, except in most magnets, the Born charges. Where it can't take the ground state's functional, another stands in. Harmonic vibrations give the ions' part. Against measurements, r²SCAN's electronic permittivity was typically 5% off (HSE06's 2%), at worst 31% high or 66% low, and the top frequency 3%. Across 120 crystals, r²SCAN's static permittivity was typically 4% off below 20, and 21% above. Our DFT code gives the electrons' response and force constants. A repeat uses VASP. Our own scripts take slopes where runs give only forces or Berry phases, impose symmetry and sum rules, find the modes, and apply Gonze and Lee's formulas."}, "notes": ["Our DFT code calculated the response to a field and the vibrations at Γ by perturbation theory in RPBE, for the relaxed crystal."], "caution": "Some of these results are doubtful; see the notes after them.", "values": {"electronic_permittivity": 4.38, "static_permittivity": null, "refractive_index": 2.092, "birefringence": 0.229, "lowest_optical_vibration_at_Γ_in_cm⁻¹": 15, "highest_vibration_at_Γ_without_the_longitudinal_shift_in_cm⁻¹": 765, "highest_vibration_at_Γ_with_the_longitudinal_shift_in_cm⁻¹": 767}, "structure": {"cell": {"a": 12.475, "b": 17.159, "c": 5.654}, "sites": [["Bi", "4c", 0.1159, 0.25, 0], ["Bi", "4c", 0.3525, 0.25, 0.4533], ["Bi", "8d", 0.0994, 0.0854, 0.45], ["Se", "8d", 0.338, 0.0942, 0.9787], ["O", "4a", 0, 0, 0.2535], ["O", "4c", 0.1923, 0.25, 0.3508], ["O", "8d", 0.017, 0.1591, 0.1769], ["O", "8d", 0.2302, 0.0533, 0.1203], ["O", "8d", 0.275, 0.1595, 0.7875], ["O", "8d", 0.3991, 0.1538, 0.1921]], "relaxed_in": "RPBE", "starting_structure": "a measured one from the Crystallography Open Database"}, "notes_on_the_results": {"notes": ["Electronic permittivity ε∞, with the ions held: 3.83 along a, 4.53 along b and 4.78 along c, with a mean of 4.38. Well below the gap and above the vibrations, the mean gives a refractive index of 2.092, and the birefringence is 0.229. Light that passes straight through the layers has indices of 2.128 and 2.185, which differ by 0.058.", "Born charges in e, as means over directions, with their range over an element's sites: Bi +3.67 to +4.03, Se +2.68, O −2.52 to −1.87.", "The static permittivity is too unsure to count as a result. A polar vibration, at 16 cm⁻¹, is too near zero to tell whether the crystal would distort, since for such a vibration a real frequency under 20 cm⁻¹ can't be told from an imaginary one. As calculated, the static permittivity would be 8.40 along a, 104 along b and 39.0 along c, with a mean of 50.3. The polar vibrations' mean frequency, weighted by what each adds and taken over inverse squares, is only roughly 20 cm⁻¹.", "Optical vibrations at Γ, without the longitudinal shift, run from 15 to 765 cm⁻¹, and number 93. The lowest one's kinetic energy is 55% Bi, 24% O and 21% Se, and the highest one's 88% O and 12% Se. With the field that a long polar wave brings, the highest frequency in any direction is 767 cm⁻¹."], "on_the_method": {"caveats": ["The static permittivity is too unsure to count as a result. A polar vibration, at 16 cm⁻¹, is too near zero to tell whether the crystal would distort, since for such a vibration a real frequency under 20 cm⁻¹ can't be told from an imaginary one."]}}, "run_times": {"this_calculation": ["Our DFT code, RPBE DFPT Γ-point phonons, permittivity and Born charges with their ground state (32 atoms, 16 k-points, further k-points of its own for the field's response): 5.4 min on 16 vCPUs (AMD EPYC).", "Our DFT code, RPBE DFPT Γ-point phonons with their ground state (32 atoms, 81 k-points): 4.7 min on 16 vCPUs (AMD EPYC).", "Together these used 2.7 vCPU-hours."]}}